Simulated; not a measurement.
{"formula": "Na2AuSb", "space_group": "Cmcm", "property": "point defect", "of": {"defect": "Sn on Sb's site"}, "method": {"name": "r²SCAN+rVV10 supercell at one k-point, searched from several starting structures in PBEsol, corrected for its size, and set against HSE06's band edges", "program": "VASP 6.6.1, with our DFT code for the band edges and the permittivity, and pydefect 0.10.1 for the correction", "known_error": "Twenty-four acceptors' levels were 0.26 eV from measured ones on average, and mostly too deep; formation energies were 0.5 eV off for Schottky and Frenkel pairs, nearly all in halides, and a like calculation of neutral oxygen vacancies was 0.8 eV off."}, "notes": ["Charges from +3 to −1 were calculated, in a supercell of 48 atoms whose images lie 10.9 Å apart. There, at one mean-value k-point, away from Γ, VASP relaxed 17 defect structures with PBEsol, and then, with r²SCAN+rVV10, the best at each charge that the defect held. A relaxation stops, often at its first step in the second functional, once it is predicted to gain under 4 meV more in the first or 8 meV in the second, and that gain is counted. One that runs out of steps may have up to 50 meV left. The size correction (after Kumagai and Oba) uses a static permittivity of 11 to 29 by axis.", "The remaining notes are on the crystal's structure and ground state.", "Without spin–orbit coupling, a narrow gap in r²SCAN+rVV10 of a compound of Sb, Te, Hg or Tl can be too wide as well as too narrow.", "With spin–orbit coupling a gap in r²SCAN+rVV10 is usually too narrow, so it needn't be nearer the real one than the gap without."], "caution": "Some of these results are doubtful; see the notes after them.", "structure": {"cell": {"a": 9.181, "b": 7.519, "c": 5.82}, "sites": [["Na", "8g", 0.1784, 0.3365, 0.25], ["Au", "4a", 0, 0, 0], ["Sb", "4c", 0, 0.7019, 0.25]], "relaxed_in": "r²SCAN+rVV10", "starting_structure": "a measured one from the Crystallography Open Database"}, "values": {"host_band_gap_eV": 0.67, "stable_charges": [0, -1], "transition_levels": [{"charges": "0/-1", "above_valence_band_eV": 0.42, "below_conduction_band_eV": 0.24}], "formation_energy_with_fermi_level_at_valence_band_top_eV": {"+2": 1.41, "0": 0.68, "-1": 1.1}, "formation_energy_with_fermi_level_in_mid_gap_eV": 0.68, "growth_for_these_energies": {"favours_the_defect": "most", "chemical_potentials_from_elements_at_0_K_eV": {"Sn": -0.36, "Sb": -0.83}, "in_equilibrium_with": ["solid NaAu₂ from the Materials Project", "solid Na₃Sb from the Materials Project", "solid NaAuSn from the Materials Project"]}, "unpaired_electrons": {"0": 1, "-1": 0}, "capture_of_a_carrier": {"charge_before": -1, "captures": "hole", "zero_phonon_line_eV": 0.42, "relaxation_energy_eV": 0.14, "mean_phonon_energy_meV": null, "huang_rhys_factor": null, "classical_barrier_to_nonradiative_capture_eV": null, "emission_peak_if_radiative_eV": 0.29, "emission_width_at_300_K_eV": 0.2}}, "ground_state": {"method": "r²SCAN+rVV10", "program": "our DFT code", "energy_above_hull_meV_per_atom": 0, "magnetic_order": "none"}, "notes_on_the_results": {"notes": ["Aligned by the mean electrostatic potential, HSE06's valence-band top lies 0.19 eV below r²SCAN+rVV10's, and its conduction-band bottom 0.02 eV below r²SCAN+rVV10's, whose gap is 0.49 eV with the supercell's settings. These values leave out spin–orbit coupling, which narrows the ground state's gap by 0.15 eV. Unless it is said below, a deep level stays put while those edges move, so its depth changes by that edge's shift.", "No positive state was found to be stable in the gap (though the crossing (+1/0) lies only 0.08 eV inside the valence band).", "At a charge of −1, it has 2 Au at 2.67 Å and 8 Na at 3.10 to 3.31 Å, where Sb had 2 Au at 2.67 Å and 8 Na at 3.12 to 3.35 Å. At a charge of 0, with one unpaired electron and 52% of the atoms' spin on one Sn, it has 2 Au at 2.66 Å and 8 Na at 3.13 to 3.42 Å, where Sb had 2 Au at 2.67 Å and 8 Na at 3.12 to 3.35 Å.", "At a charge of −1 the defect can capture a hole from the valence-band top, which frees 0.42 eV. The atoms then move, by 3.7 amu^½ Å in mass-weighted distance, and give 0.14 eV to phonons, so the emission peaks at 0.29 eV. Of that relaxation, 0.06 eV is the correction for the cell's size, mostly for the ions' polarisation beyond it. The motion and its forces are only those within the cell. They relax too little within the cell for the phonons' energy to be told from noise, but by a classical estimate the band is 0.20 eV wide at half its height at 300 K. As it came, that energy is 20 meV, for a Huang–Rhys factor of 6.9, which is only for information. The two states' parabolas cross 0.15 eV up, which is the classical barrier to capture without light. Any error in HSE06's gap passes into these energies. With so little relaxation the barrier can't be told from noise either. In our tests in GaN, this method's emission peaks were 0.15 to 0.9 eV too low.", "These numbers aren't settled, and are only for information. With the Fermi level at the valence-band top, the formation energy came out at 0.76 eV at a charge of +1.", "With the Fermi level at the valence-band top, the formation energy is 2.32 eV at a charge of +3. By these runs that charge is never stable, and in a larger cell the defect may not keep it.", "At a charge of +2, where it isn't stable, the last carriers may be the band's own, which only so small a cell holds near the defect. Only the nearest neighbours are listed, so longer bonds may be left out."]}, "run_times": {"this_property": ["Our DFT code, r²SCAN single point, 2 runs (8 atoms): 9 s (48 k-points) and 17 s (192 k-points) on 4 vCPUs (Intel Xeon).", "Our DFT code, r²SCAN single point with band energies, 2 runs (8 atoms, 120 k-points): 19 s (bands at 64 k-points) and 23 s (bands at 118 k-points) on 4 vCPUs (AMD EPYC).", "Our DFT code, HSE06 single point with band energies (8 atoms, 105 k-points, bands at 7 k-points): 1.9 min on 16 vCPUs (AMD EPYC).", "Our DFT code, r²SCAN single point with band energies (8 atoms, 108 k-points, bands at 4 k-points): 11 s on 4 vCPUs (AMD EPYC).", "Our DFT code, r²SCAN DFPT Γ-point phonons, permittivity and Born charges with their ground state (8 atoms, 192 k-points, 1,200-point k-mesh for the density and further k-points of its own for the field's response): 1.8 min on 16 vCPUs (AMD EPYC).", "pydefect, finite-size charge corrections, 26 runs: 2 to 4 s each on 4 vCPUs (Intel Xeon), summing to 78 s.", "Its runs, timed or not, include those on the perfect crystal, and any on an element, but not those behind its hull of competing phases."]}}